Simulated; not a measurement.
{"formula": "HfTaCu2Ge4", "space_group": "P4mm", "property": "orbital make-up of the electronic states", "method": {"name": "r²SCAN, with Löwdin's projections of the states", "program": "our DFT code", "known_error": "In our tests on 61 crystals, our DFT code and VASP agreed within 0.05 eV on a centre and 1 point on a share nine times in ten, but another choice of orbitals often changes a share by 10 to 60% of itself, and typically moves a centre by 0.1 eV, or by 0.3 for an early metal's d and 0.7 for a metal's p."}, "notes": ["Our DFT code projects the states on free atoms' orbitals, made orthogonal by Löwdin's method, and our own script averages over energy, so counts and shares are approximate.", "A shell's centre is the mean energy of the middle 80% of its filled states, over all its element's atoms, and its marks are the means around their 10% and 90% points. Its count includes its share of the bonds, so a formally empty shell has one too.", "Energies are from the Fermi level, and states are counted down to −12 eV, or −17 for Hf 5d, Ta 5d, Ge 4s and Ge 4p. A shell may have gaps between its marks, so its centre is a mean and needn't be a level. Weight in a distant band can pull a mark far out, and the centre too.", "Densities of states are of both spins, and are converged to about 5%, except beside narrow peaks and in dips. Those at the Fermi level are averaged over about 0.1 eV, so beside a steep edge they take in its tail.", "The rest of the states lies in shells that aren't named, such as most elements' outer s, or in no orbital, as between the atoms. Most metals' empty p shells aren't projected on, so their neighbours' counts and shares take in part of that weight.", "These states are calculated without spin–orbit coupling, which would split Hf 5d and Ta 5d."], "structure": {"cell": {"a": 3.705, "c": 9.067}, "sites": [["Hf", "1a", 0, 0, 0], ["Ta", "1b", 0.5, 0.5, 0.4637], ["Cu", "2c", 0.5, 0, 0.7299], ["Ge", "1a", 0, 0, 0.5522], ["Ge", "1b", 0.5, 0.5, 0.9095], ["Ge", "2c", 0.5, 0, 0.2383]], "relaxed_in": "r²SCAN", "starting_structure": "a calculated one from the Open Quantum Materials Database"}, "values": {"filled_shells": {"Hf 5d": {"electrons_per_atom": 3.3, "centre_eV": -2.85, "lower_mark_eV": -8.1, "upper_mark_eV": -0.7}, "Ta 5d": {"electrons_per_atom": 4.2, "centre_eV": -2.91, "lower_mark_eV": -7.5, "upper_mark_eV": -0.8}, "Cu 3d": {"electrons_per_atom": 9.7, "centre_eV": -3.67, "lower_mark_eV": -4.9, "upper_mark_eV": -2.3}, "Ge 4s": {"electrons_per_atom": 1.3, "centre_eV": -9.33, "lower_mark_eV": -12.0, "upper_mark_eV": -4.2}, "Ge 4p": {"electrons_per_atom": 2.9, "centre_eV": -3.91, "lower_mark_eV": -8.2, "upper_mark_eV": -1.2}}, "states_at_the_fermi_level_per_eV_per_atom": 0.17, "mean_states_per_eV_per_atom_in_ranges_from_the_fermi_level": {"−1.5 to 0 eV": 0.38, "−0.3 to 0 eV": 0.16, "0 to 0.3 eV": 0.23, "0 to 1.5 eV": 0.3}, "shares_at_the_fermi_level_percent": {"Ge 4p": 35, "Ta 5d": 24, "Hf 5d": 23, "Cu 3d": 8, "Ge 4s": 3, "the rest": 6}, "states_at_the_fermi_level_per_eV_per_atom_of_its_element": {"Hf 5d": 0.31, "Ta 5d": 0.33, "Cu 3d": 0.051, "Ge 4s": 0.012, "Ge 4p": 0.12}}, "ground_state": {"method": "r²SCAN", "program": "our DFT code", "energy_above_hull_meV_per_atom": 3, "magnetic_order": "none"}, "notes_on_the_results": {"notes": ["Within 1.5 eV of the Fermi level the density of states, per eV and atom and averaged over about 0.1 eV, is highest (0.58) at the lower end of that range. Within 1.5 eV of the Fermi level it is lowest (0.14) at +0.60 eV."]}, "run_times": {"this_property": ["Our DFT code, r²SCAN single point with density of states (8 atoms, 400 k-points, 2,592-point k-mesh for the density of states): 30 s on 16 vCPUs (AMD EPYC)."]}}